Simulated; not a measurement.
{"formula": "MgZr2", "space_group": "Cmcm", "property": "electric field gradients and quadrupole couplings", "method": {"name": "r²SCAN", "program": "dft", "known_error": "In our tests on 74 crystals, none a known magnet or with a U, 83 quadrupole couplings lay typically 10% from the measured ones, but small ones can be far off, and in four salts with nearly degenerate d orbitals Fe's Mössbauer splittings were mostly 1.6 to 3 times too large."}, "notes": ["The gradients are for atoms at rest. Vzz is the tensor's principal value of largest size. A coupling is the size of eQVzz/h, for the isotope's tabulated quadrupole moment Q (Stone, IAEA, INDC(NDS)-0833, 2021). A site's number counts its element's sites in the structure's order.", "The gradients are those of the magnetic state, whose order, uneven filling of the orbitals or slight distortion can give a site a gradient or an asymmetry that the structure's symmetry forbids. Where it makes a site's atoms differ, the largest is given. An NQR line leaves out the hyperfine field of that order, which would split it."], "caution": "Some of these results are doubtful; see the notes after them.", "values": {"sites": {"Mg": {"Vzz_1e21_V_per_m2": 0.61, "asymmetry": 0.97, "isotope": "25Mg", "quadrupole_coupling_size_MHz": 2.94, "highest_NQR_line_MHz": 0.783}, "Zr1": {"Vzz_1e21_V_per_m2": 4.01, "asymmetry": 0.03, "isotope": "91Zr", "quadrupole_coupling_size_MHz": 17.1, "highest_NQR_line_MHz": 5.11}, "Zr2": {"Vzz_1e21_V_per_m2": 3.73, "asymmetry": 0.32, "isotope": "91Zr", "quadrupole_coupling_size_MHz": 15.9, "highest_NQR_line_MHz": 4.68}}}, "structure": {"cell": {"a": 3.137, "b": 16.846, "c": 5.239}, "sites": [["Mg", "4c", 0, 0.0505, 0.25], ["Zr", "4c", 0, 0.3809, 0.25], ["Zr", "4c", 0, 0.7208, 0.25]], "relaxed_in": "r²SCAN", "starting_structure": "a calculated one from the Open Quantum Materials Database"}, "ground_state": {"method": "r²SCAN", "program": "dft", "energy_above_hull_meV_per_atom": 41, "magnetic_order": "antiferromagnetic", "kind_of_order_is_decided_in_this_method": false}, "notes_on_the_results": {"notes": ["At Zr1 and Zr2, a coarser mesh of k-points may change the gradient by up to a quarter, or by 0.04 × 10²¹ V/m² where it is small.", "Where the asymmetry is near 1, Vzz's sign and axis say little.", "The remaining notes are on the crystal's structure and ground state.", "Another structure of this formula, one built by analogy in space group I4/mmm, lies 28 meV per atom below the crystal.", "The magnetic order is undecided, since the lowest states are too close to rank with confidence. Only some starts reach its moments, and DFT often gives such a metal moments that the real one lacks, so this one's may not be real."]}, "run_times": {"this_property": ["r²SCAN single point with electric field gradients, 2 runs (6 atoms, spin-polarised): 95 s (1,280 k-points) and 4.7 min (2,880 k-points) on 16 vCPUs (Intel Xeon)."]}}